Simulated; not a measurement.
{"formula": "KAgBeCl4", "space_group": "P2_1/m", "property": "effective masses", "method": {"name": "r²SCAN+rVV10 without spin–orbit coupling or phonons, as the bare bands' conductivity masses, averaged over each edge's carriers at 300 K", "program": "The DFT code and BoltzTraP2 26.3.1", "known_error": "We have no test on bands as narrow as its holes', whose masses depend strongly on the functional, and whose real carriers often hop as small polarons, while in our tests the electrons' masses of 12 semiconductors were 8% off HSE06's."}, "notes": ["A carrier's mass is the harmonic mean over directions.", "The distance to the next band is the least at one k-point, among the states within 0.1 eV of the edge.", "Coordinates of k are in the reciprocal axes of the conventional cell.", "The remaining notes are on the crystal's structure and ground state.", "r²SCAN+rVV10 puts Cu's and Ag's filled d levels too high, so such a compound's gap is typically 1 to 2 eV too narrow, and can close."], "caution": "Some of these results are doubtful; see the notes after them.", "structure": {"cell": {"a": 6.2, "b": 6.68, "c": 8.131, "beta": 107.78}, "sites": [["K", "2e", 0.2282, 0.25, 0.429], ["Ag", "2e", 0.2806, 0.25, 0.9534], ["Be", "2e", 0.7089, 0.25, 0.8144], ["Cl", "2e", 0.8878, 0.25, 0.6428], ["Cl", "2e", 0.9157, 0.25, 0.0579], ["Cl", "4f", 0.502, 0.5088, 0.2286]], "relaxed_in": "r²SCAN+rVV10", "starting_structure": "a calculated one from the Alexandria database"}, "values": {"electron_mass_mₑ": 0.5, "electron_masses_by_direction_mₑ": {"at 9° from the normal to the ab plane": 0.58, "across that direction": 0.47}, "electron_density_of_states_mass_mₑ": 0.49, "effective_density_of_conduction_states_at_300_K_per_cm3": 8.6e+18, "conduction_bottom_at": "Γ", "distance_to_the_next_conduction_band_eV": 0.79, "hole_mass_mₑ": 15, "hole_masses_by_direction_mₑ": {"along b": 9.0, "along [101]": 16, "at 17° from [10−1]": 42}, "hole_density_of_states_mass_mₑ": 20, "effective_density_of_valence_states_at_300_K_per_cm3": 2.2e+21, "valence_top_at": "near k = (0.5, 0.42, 0)", "distance_to_the_next_valence_band_eV": 0.0}, "ground_state": {"method": "r²SCAN+rVV10", "program": "dft", "energy_above_hull_meV_per_atom": 12, "magnetic_order": "none"}, "notes_on_the_results": {"notes": ["HSE06 puts the valence top near k = (0.33, 0.33, 0), so the holes' masses may differ from these."]}, "run_times": {"this_property": ["r²SCAN+rVV10 single point with band energies, 5 runs (14 atoms, 30 k-points): from 8 s (bands at 55 k-points) to 20 s (bands at 320 k-points) on 16 vCPUs (Intel Xeon), summing to 85 s.", "r²SCAN+rVV10 single point with band energies, 2 runs (14 atoms, 30 k-points): 10 s (bands at 5 k-points) and 10 s (bands at 1 k-point) on 4 vCPUs (Intel Xeon).", "BoltzTraP2, band interpolation and Boltzmann transport (14 atoms, 6 bands, 568 irreducible k-points): 21 s on 4 vCPUs (AMD EPYC).", "Together these used 25 vCPU-minutes."]}}